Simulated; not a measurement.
{"formula": "CuO", "space_group": "P4_2/mmc", "property": "relaxed structure and formation energy", "method": {"name": "r²SCAN", "program": "dft", "known_error": "On oxides and halides in our tests, it missed measured formation enthalpies by 0.07 eV per atom and volumes by 1% on average. Its competing phases and elements may have used any of our builds. Put on one zero, their energies agreed within 0.13 meV per atom in nine of ten, but about one magnetic run in fifty ended in another state."}, "notes": ["A learned potential took the relaxation's first steps, and DFT finished it. No distortion of lower symmetry was looked for, except any that an order of spins or orbitals brings, so the crystal may be unstable against one.", "The hull is built from a list of measured and predicted phases of these elements, in the same method. Most of those were relaxed by a learned potential and then loosely by DFT, which in a few left the potential's cell as it was.", "In our tests the cohesive energies of 22 transition metals missed by 0.4 eV per atom on average, and a compound carries its elements' errors in proportion.", "The formation energy is relative to fcc Cu and O₂ molecules.", "The relaxed crystal is itself among the listed phases, one from the Materials Project.", "r²SCAN binds monovalent Cu in oxides too weakly against divalent Cu and the metal, by about 0.1 eV for each Cu atom in our test against measurement. So it makes Cu₂O unstable against CuO and Cu, though the real one is stable.", "Its gap is called direct or indirect in the zone of the magnetic cell, which is twice as large as the crystal's primitive cell and folds its bands.", "r²SCAN can choose the wrong magnetic order, or give one to a crystal that really has none."], "caution": "Some of these results are doubtful; see the notes after them.", "values": {"formation_energy_eV_per_atom": -0.761, "energy_above_hull_meV_per_atom": 9, "cohesive_energy_eV_per_atom": 4.13, "band_gap_eV": 0.4, "gap_is_direct": false, "least_direct_gap_eV": 0.82, "density_g_per_cm3": 6.14, "volume_Å3_per_atom": 10.76, "magnetic_order": "antiferromagnetic", "kind_of_order_is_decided_in_this_method": true, "net_moment_μB_per_formula_unit": 0.0, "dimensions_of_bonding": 3, "is_polar": false, "nearest_neighbours_Å": {"Cu–O": 1.94}, "neighbours": {"Cu": "4 O at 1.94 Å and 4 Cu at 2.89 Å [CuO₄ square, angles 83 to 97°]", "O": "4 Cu at 1.94 Å"}, "lowest_mixture_of_other_formulas": [{"formula": "Cu4O3", "space_group": "I4_1/amd", "share_of_atoms": 0.5, "formation_energy_eV_per_atom": -0.647, "structure_is_from": "the Materials Project"}, {"formula": "Cu3O4", "space_group": "P2_1/c", "share_of_atoms": 0.5, "formation_energy_eV_per_atom": -0.668, "structure_is_by_analogy": true}], "energy_above_that_mixture_meV_per_atom": -104}, "measured": ["Measured on CuO (C2/c): cohesive energy 744.8 kJ/mol (standard enthalpy of atomisation at 298 K).", "Measured on CuO (C2/c): cohesive energy 744.8 kJ/mol (298 K).", "Measured on CuO (tenorite, C2/c): density 6.515 g/cm³ (X-ray density from cell volume, diffraction).", "Measured on CuO (C2/c): density 6.45 g/cm³ (298 K).", "Measured on CuO (C2/c): density 6.4 g/cm³ (293 to 298 K).", "Measured on CuO (tenorite, C2/c): formation enthalpy -157.3 kJ/mol, or -0.8152 eV/atom (298 K).", "Measured on CuO (monoclinic, C2/c): formation enthalpy -156 kJ/mol, or -0.808 eV/atom.", "Measured on CuO (C2/c): volume 10.13 Å³/atom (diffraction).", "Measured on CuO (C2/c): volume 10.11 Å³/atom (diffraction).", "Measured on CuO (C2/c): volume 9.85 Å³/atom (diffraction)."], "structure": {"cell": {"a": 2.894, "c": 5.141}, "sites": [["Cu", "2c", 0, 0.5, 0], ["O", "2e", 0, 0, 0.25]], "relaxed_in": "r²SCAN", "before_relaxation": {"source": "a calculated one from the Alexandria database", "space_group": "Cccm", "cell": {"a": 4.114, "b": 4.197, "c": 5.154}, "sites": [["Cu", "4e", 0.25, 0.25, 0], ["O", "4a", 0, 0, 0.25]]}}, "notes_on_the_results": {"notes": ["The crystal's relaxation began in space group Cccm with 4 atoms in the primitive cell, and ended within 0.03 Å of the higher symmetry of space group P4_2/mmc.", "Through its 4 O, Cu shares edges with 2 Cu, and corners with 8 Cu (Cu–O–Cu 116°).", "The crystal lies 9 meV per atom above another structure of this formula, one from the Materials Project in space group C2/c. That structure has a formation energy of −0.771 eV per atom and 10.7 Å³ per atom, and is listed with 4 atoms in its primitive cell. That structure was calculated in its measured magnetic order, which our search of orders doesn't reach. On its own mesh of k-points, that structure's gap is 0.6 eV in r²SCAN (a full calculation may find another magnetic order, and a gap that differs by about 1 eV). The Materials Project or the COD lists a sample in that space group.", "Without a U, the gap in r²SCAN of a compound with moments on an open d shell can be several times too narrow."]}, "run_times": {"relaxation_and_ground_state": ["The learned potential PET-MAD, first guess at the structure, which DFT may not use (4 atoms): 10 s on 4 vCPUs (Intel Xeon).", "r²SCAN single point, 12 runs: from 6 s (4 atoms, 192 k-points, spin-polarised) to 14 s (16 atoms, 144 k-points, spin-polarised, light settings) on 4 vCPUs (AMD EPYC), summing to 2.1 min.", "r²SCAN relaxation, 2 runs (4 atoms, 810 k-points, 7 steps): 10 s and 19 s (spin-polarised) on 4 vCPUs (AMD EPYC).", "r²SCAN relaxation, 5 runs (spin-polarised): from 5 s (8 atoms, 200 k-points, 2 steps) to 20 s (4 atoms, 4,608 k-points, 5 steps) on 16 vCPUs (AMD EPYC), summing to 55 s.", "r²SCAN single point with band energies (8 atoms, 512 k-points, bands at 211 k-points, spin-polarised): 15 s on 16 vCPUs (AMD EPYC).", "r²SCAN single point with band energies (8 atoms, 512 k-points, bands at 28 k-points, spin-polarised): 22 s on 4 vCPUs (AMD EPYC).", "Together these used 31 vCPU-minutes."]}}